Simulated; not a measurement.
{"formula": "C5H6BrClN4", "space_group": "C2/c", "property": "orbital make-up of the electronic states", "method": {"name": "r²SCAN+rVV10, with Löwdin's projections of the states", "program": "our DFT code", "known_error": "In our tests on 61 crystals, our DFT code and VASP agreed within 0.05 eV on a centre and 1 point on a share nine times in ten, but another choice of orbitals often changes a share by 10 to 60% of itself, and typically moves a centre by 0.1 eV, or by 0.3 for an early metal's d and 0.7 for a metal's p."}, "notes": ["Our DFT code projects the states on free atoms' orbitals, made orthogonal by Löwdin's method, and our own script averages over energy, so counts and shares are approximate.", "A shell's centre is the mean energy of the middle 80% of its filled states, over all its element's atoms, and its marks are the means around their 10% and 90% points. Its count includes its share of the bonds, so a formally empty shell has one too.", "Energies are from the valence-band top, and states are counted down to −12 eV. A shell may have gaps between its marks, so its centre is a mean and needn't be a level. Weight in a distant band can pull a mark far out, and the centre too.", "The shares of the highest filled and the lowest empty state are means over any states that are degenerate with them. Those within 0.3 eV can differ, since a flatter band nearby can outweigh that state.", "The rest of the states lies in shells that aren't named, such as most elements' outer s, or in no orbital, as between the atoms.", "These states are calculated without spin–orbit coupling, which would split Br 4p.", "The remaining notes are on the crystal's structure and ground state.", "In a crystal of molecules, the gap in r²SCAN+rVV10 was typically 35 to 45% narrower than by G₀W₀ in our tests."], "caution": "Some of these results are doubtful; see the notes after them.", "values": {"filled_shells": {"C 2p": {"electrons_per_atom": 2.4, "centre_eV": -5.92, "lower_mark_eV": -9.8, "upper_mark_eV": -2.2}, "H 1s": {"electrons_per_atom": 0.6, "centre_eV": -6.31, "lower_mark_eV": -10.2, "upper_mark_eV": -3.4}, "N 2p": {"electrons_per_atom": 3.8, "centre_eV": -4.68, "lower_mark_eV": -10.1, "upper_mark_eV": -0.8}, "Br 4p": {"electrons_per_atom": 5.0, "centre_eV": -2.99, "lower_mark_eV": -6.3, "upper_mark_eV": -1.2}, "Cl 3p": {"electrons_per_atom": 5.1, "centre_eV": -3.66, "lower_mark_eV": -7.0, "upper_mark_eV": -2.1}}, "shares_within_0.3_eV_of_the_valence_band_top_percent": {"N 2p": 45, "C 2p": 33, "Br 4p": 16, "H 1s": 2, "Cl 3p": 2, "the rest": 2}, "shares_within_0.3_eV_of_the_conduction_band_bottom_percent": {"C 2p": 51, "N 2p": 24, "Br 4p": 6, "Cl 3p": 5, "H 1s": 1, "the rest": 12}, "shares_of_the_highest_filled_state_percent": {"N 2p": 44, "C 2p": 34, "Br 4p": 16, "H 1s": 2, "Cl 3p": 1, "the rest": 2}, "shares_of_the_lowest_empty_state_percent": {"C 2p": 56, "N 2p": 28, "Cl 3p": 3, "Br 4p": 2, "H 1s": 1, "the rest": 9}}, "structure": {"cell": {"a": 9.544, "b": 10.669, "c": 15.008, "beta": 105.15}, "sites": [["C", "8f", 0.1164, 0.0507, 0.3968], ["C", "8f", 0.1164, 0.354, 0.5371], ["C", "8f", 0.189, 0.4153, 0.482], ["C", "8f", 0.1921, 0.3421, 0.6318], ["C", "8f", 0.2186, 0.2461, 0.7827], ["H", "8f", 0.0763, 0.0382, 0.1979], ["H", "8f", 0.0742, 0.0133, 0.5877], ["H", "8f", 0.0482, 0.2225, 0.6613], ["H", "8f", 0.1712, 0.1631, 0.8056], ["H", "8f", 0.1686, 0.2736, 0.2156], ["H", "8f", 0.2164, 0.3232, 0.8302], ["N", "8f", 0.0184, 0.0023, 0.1363], ["N", "8f", 0.1357, 0.2761, 0.6899], ["N", "8f", 0.1776, 0.1046, 0.3355], ["N", "8f", 0.1782, 0.0387, 0.488], ["Br", "8f", 0.0686, 0.2818, 0.0066], ["Cl", "8f", 0.1084, 0.4347, 0.3648]], "relaxed_in": "r²SCAN+rVV10", "starting_structure": "a measured one from the Crystallography Open Database"}, "ground_state": {"method": "r²SCAN+rVV10", "program": "our DFT code", "energy_above_hull_meV_per_atom": 236, "magnetic_order": "none"}, "notes_on_the_results": {"notes": ["What a shell has below the lowest energy that is counted, as in the 2s bands of N, O and F, is left out, so its count can be short. That limit may run through a band here, so the marks and centres of H 1s and N 2p may depend on it."]}, "run_times": {"this_property": ["Our DFT code, r²SCAN+rVV10 single point with density of states (68 atoms, 48 k-points, 256-point k-mesh for the density of states): 2.6 min on 16 vCPUs (Intel Xeon)."]}}